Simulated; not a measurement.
{"defect": "a dangling bond on Si, backed by three Si", "passivant": "S", "place": "0.8 Å into the Si₀.₇₅Ge₀.₂₅ from interface 2, strained Si₀.₇₅Ge₀.₂₅(001) under SiO₂", "stack": "SiO₂ on strained Si₀.₇₅Ge₀.₂₅(001)", "series": ["one dangling bond's passivants (at H110, a dangling bond on Si, backed by three Si) in a stack of SiO₂ on strained Si₀.₇₅Ge₀.₂₅(001), by the passivant", "S on the dangling bonds in a stack of SiO₂ on strained Si₀.₇₅Ge₀.₂₅(001)", "S, at the dangling bond that H110 leaves in a stack of SiO₂ on Si(001) (model 3), and in stacks of the same bonding, by the channel's share of Ge"], "model": "The clean cell has 208 atoms and is 10.9 × 10.9 Å in the plane. It repeats 18 Å of Si₀.₇₅Ge₀.₂₅ and 12 Å of amorphous SiO₂, with no vacuum. In the plane the Si₀.₇₅Ge₀.₂₅ has r²SCAN's lattice constant of Si (a = 5.444 Å). The alloy is ordered, but its atoms that bond to the film's anions are all Si, and so are those that bear H. Its band edges are those of a 16-atom cell of another order, which in r²SCAN lay within 0.06 eV (about 10% of the gap) of the mean of six random 64-atom ones. The film is one small, fully bonded network of about 2.2 g/cm³, which stands in for the glass. The channel's atoms with one, two and three bonds to O number 2, 5 and 2 at interface 1, and 2, 5 and 0 at interface 2. The cell has the bonds of a model of SiO₂ on Si(001). That is one of 48 networks that were annealed by switching bonds under a model of springs, with six H atoms on chosen sorts of site. The learned potential PET-MAD relaxed the lowest, and r²SCAN chose among eight for a low energy, a clean gap, a small field in the channel and a usual density. The cell was aged until 47 anneals and pushes with PET-MAD proposed nothing that r²SCAN put 0.01 eV lower. r²SCAN then relaxed its atoms and its period. A real interface has many local structures, and this is only one. The disorder of so small a cell leaves a built-in field of about 0.5 V/nm in the film, in HSE06, which shifts its levels with depth. The alloy's order has two planes of pure Si and two of half Ge in turn, which a trend with depth will follow. The three planes beside interface 2 have no Ge.", "method": "Plane-wave PAW DFT in our DFT code, with waves that fade out about a cutoff of 510 eV and end at 561, the one k-point (¼, ¼, ¼) and 0.01 eV of Gaussian smearing. The meta-GGA r²SCAN and the screened hybrid HSE06 each relaxed all the atoms, at a fixed lattice. The learned potential PET-MAD, which knows no charge, relaxed 12 starts of the bare defect and 40 with the passivant, and proposed their forms. Rough neutral single points, and then the relaxed states' orbitals, suggested which charges could be stable with the Fermi level between about -1.6 and 2.5 eV on HSE06's scale below. No charge past ±4 was tried, nor past ±2 in a cell that differs from the clean one only by an O atom or an added H. r²SCAN relaxed the likeliest forms, and any that were built by rule, with the charge +1, 0 or −1 when bare and +1, 0 or −1 with the passivant. In each charge that the passivated one held, it also relaxed any new form among the lowest two that another learned potential found from those forms and 32 or more distortions. For the passivated defect that search had two rounds, whose starts and forms are counted together, repeats included. The second had more and other distortions, and handed up to twice as many forms to r²SCAN. HSE06 relaxed the lowest of them, and further starts. Each charge's lowest state was then solved again with a free spin and a search for lower electronic states. A charge counts only if it stays at the defect, and its periodic images are removed by this study's own solution of Komsa and Pasquarello's model for layered dielectrics. The single points are only of the charges that HSE06 holds. So small a cell can't show a shallow level. A layer's band edges are calculated apart, in the same functional on a k-mesh, and lined up by the potential at its inner atoms. They are the bulk material's, and lack a thin layer's confinement, though a monolayer's are those of the lone sheet. A crystal's have r²SCAN's shift from spin–orbit coupling, which nothing else has, and a glass's lie in the tails of its bands. No energy has vibrations or temperature.", "known_errors": "Against 10 measured activation energies of H₂'s reaction with dangling bonds and of the H's loss, with zero-point terms, HSE06 was 0.35 eV off on average (16% of their size). That missed our marks, but beat predicting no change between like cases. The others' mean misses were: HISS 0.36 eV (17%), r²SCAN 0.39 eV (18%). At the Si and Ge of a channel, its barriers counted from H₂ in the gas were on average 0.33 eV too low (21%), and its energies to free an H atom 0.48 eV too high (18%). Some of the measured barriers count from H₂ dissolved in the oxide, which could move that first error by 0.1 eV (6%) either way. Those are all in Si, SiGe, SiC or SiO₂, and no other material's, passivant's or step's energy was checked. r²SCAN's anharmonic X–H stretches were on average 2.6% from 12 measured ones, some of them on free surfaces. That failed our check, as it did no better between like cases than predicting no change. Against 10 measured levels of dangling bonds at Si and SiC under SiO₂, HSE06 was 0.58 eV off on average (28% of the gap). That failed our check, as it did no better between like cases than predicting no change. On Si its +1/0 levels were on average 0.31 eV too low (28%), and its 0/−1 levels 0.13 eV too high (12%). On SiC those of a C adatom over a second-layer C, which may not be the measured centre, were 2.01 eV too high (62%). Against 46 measured levels of main-group defects in bulk crystals, placed in the middle of such stacks' channels, HSE06 gave a value for 43, and was 0.13 eV off on average (7% of the gap). That missed our marks, but beat predicting no change between like cases. Against 24 measured levels of transition metals placed likewise, HSE06 was 0.18 eV off on average (13% of the gap). That passed our check. Against 9 measured levels in insulators, which are less surely assigned, HSE06 gave a value for 7, and was 0.54 eV off on average (8% of the insulator's calculated gap), mostly too low. That missed our marks, but beat predicting no change between like cases. Against 36 measured valence offsets at insulators, HSE06 was 0.73 eV off on average (36% of their size), mostly too low. That missed our marks, but beat predicting no change between like cases. HSE06's isotropic hyperfine couplings were a median of 22% from 9 measured ones. That missed our marks, but beat predicting no change between like cases. A 4×4 k-mesh moved r²SCAN's formation energies of seven defects by up to 0.03 eV (about 1%) in a stack on Si that is 12 Å wide, and a Si vacancy's by 0.18 eV (about 5%) in one of 11 Å. The search for forms had one round unless the method says two, and it can miss a lower one, above all in a glass. After one round, a harder search put some charge over 0.1 eV lower in r²SCAN in 18 of 70 random defects, by 0.55 eV on average (19% of those formation energies) and up to 1.3. After two, a third round did so in 8 of 50 others, by 0.47 eV on average (23% of those formation energies) and up to 1.0. A state with fewer than two unpaired electrons had our DFT code's light search for lower electronic states, and its standard one lowered none of 180 such states. In 139 defects, VASP's r²SCAN levels on the same structures differed by 0.02 eV on average (0.8% of the first layer's HSE06 gap). In 73 cases drawn at random, a wider search from another seed found a passivated form over 0.1 eV lower in r²SCAN for 21, by up to 3.44 eV (74% of its binding energy). In 69 cases, VASP's r²SCAN binding energy on the same structures differed by 0.03 eV on average (0.5%).", "notes": ["The stack was built round an H atom at this site, so a larger passivant may have less room than one that was there as the insulator grew.", "In each charge the search preferred forms in which the passivant stays as a cap on that atom. One with other bonds can be lower.", "In HSE06 the passivant isn't only a cap, as it also bonds to other atoms: in charge +1 and 0, Si8; in charge −1, Si128. Such a charge's energies aren't those of one bond.", "Where a charge has rebonded, that goes into its binding and reaction energies too.", "At a level outside the gap of Si₀.₇₅Ge₀.₂₅, one of the two charges would in time give its carrier to those bands. It stays at the defect here, since this thin cell's gap is wider or its own atoms hold it.", "With the passivant: In HSE06's charge +1 and 0 every held start rebonded, so that the defect left the site at which it was made, or spread into the glass. A level to a charge that stayed includes that rearrangement, which needn't be undone when the carrier returns.", "With the passivant: In r²SCAN charge 0 lies 1.01 eV lower, by its relaxation alone, once the defect has moved to a site nearby, which r²SCAN's values leave out and the other functionals' include. So its levels and U with that charge don't compare with theirs.", "With the passivant: In charge 0 the atoms ended in different forms in HSE06 and r²SCAN, so part of their difference is one of structure.", "With the passivant: In charge −1 it lies 0.2 Å into the amorphous SiO₂ from interface 2, strained Si₀.₇₅Ge₀.₂₅(001) under SiO₂."], "conventions": "Edges, levels and orbitals count from each functional's own valence edge of Si₀.₇₅Ge₀.₂₅, where that layer comes nearest to the bare defect. A built-in field makes that edge vary with depth, which moves any energy that changes the charge. A binding energy is what it takes to remove the passivant, and a reaction energy is negative where passivation gives energy off. A solid element has its r²SCAN structure, a dense k-mesh, and no spin unless it's Cr, Mn, Fe, Co or Ni. An energy at an edge or at mid-gap has the Fermi level there in Si₀.₇₅Ge₀.₂₅, and each defect in its lowest held charge. Atoms keep their numbers in the clean stack, added ones follow those, and z runs across the layers. Each near atom is at its periodic image nearest the defect, so a bond may cross the cell's edge. An IAO charge is an atom's charge in our DFT code's intrinsic atomic orbitals.", "band_edges_eV": {"HSE06": {"Si₀.₇₅Ge₀.₂₅": {"valence": 0.0, "conduction": 0.91}, "amorphous SiO₂": {"valence": -4.39, "conduction": 3.08}}, "HISS": {"Si₀.₇₅Ge₀.₂₅": {"valence": 0.0, "conduction": 1.17}, "amorphous SiO₂": {"valence": -4.91, "conduction": 3.64}}, "TASK": {"Si₀.₇₅Ge₀.₂₅": {"valence": 0.0, "conduction": 0.84}, "amorphous SiO₂": {"valence": -4.13, "conduction": 4.37}}, "r²SCAN": {"Si₀.₇₅Ge₀.₂₅": {"valence": 0.0, "conduction": 0.57}, "amorphous SiO₂": {"valence": -3.77, "conduction": 2.59}}, "G₀W₀ from HSE06, in the bulk crystal, on HSE06's scale, with no like correction to the defect's levels": {"known_error": "G₀W₀'s edges aren't shown to be better than the hybrids'. It has no vertex terms or vibrations, its gap of Si is 1.41 eV, or 26% over the 1.12 measured at room temperature, and a start from r²SCAN made seven crystals' gaps 6 to 15% narrower.", "Si₀.₇₅Ge₀.₂₅": {"valence": -0.55, "conduction": 0.63}}}, "binding_energy_eV": {"against a free S atom": {"with both in charge +1": {"HSE06": 4.31, "HISS": 4.45}, "with both in charge 0": {"HSE06": 3.78, "HISS": 3.83, "r²SCAN": 2.98}, "with both in charge −1": {"HSE06": 3.2, "HISS": 3.24, "r²SCAN": 3.41}, "at the valence edge": {"HSE06": 4.0, "HISS": 4.21, "r²SCAN": 3.9}, "at mid-gap": {"HSE06": 3.78, "HISS": 3.83, "r²SCAN": 3.61}, "at the conduction edge": {"HSE06": 3.55, "HISS": 3.66, "r²SCAN": 3.41}}}, "reaction_energy_at_mid-gap_eV": {"exchanging atoms with orthorhombic S₈": {"HSE06": -0.94, "HISS": -1.14, "r²SCAN": -0.66}, "from H₂S, giving off H₂": {"HSE06": -0.51, "HISS": -0.64, "r²SCAN": -0.38}}, "effect on the gap of Si₀.₇₅Ge₀.₂₅": {"bare, it has a deep level in the gap; with the passivant, it has a deep level in the gap, with a charge that has rebonded": ["HSE06", "HISS", "r²SCAN"], "bare, it has a deep level in the gap; with the passivant, it is neutral across the gap": ["TASK"]}, "lowest_held_charges_as_the_Fermi_level_rises_through_that_gap": {"bare": {"HSE06": ["0", "−1"], "HISS": ["0", "−1"], "TASK": ["0", "−1"], "r²SCAN": ["0", "−1"]}, "passivated": {"HSE06": ["+1", "0"], "HISS": ["+1", "0"], "TASK": ["0"], "r²SCAN": ["+1", "−1"]}}, "charge_transition_levels_eV": {"bare": {"+1/0": {"HSE06": -0.31, "HISS": -0.24, "TASK": -0.58}, "0/−1": {"HSE06": 0.68, "HISS": 1.0, "TASK": 0.53, "r²SCAN": 0.44}}, "passivated": {"+1/0": {"HSE06": 0.22, "HISS": 0.38, "TASK": -0.14, "r²SCAN": 0.92}, "+1/−1": {"HSE06": 0.74, "HISS": 0.99, "TASK": 0.48, "r²SCAN": 0.46}, "0/−1": {"HSE06": 1.26, "HISS": 1.59, "TASK": 1.1, "r²SCAN": 0.0}}}, "agreement_of_the_functionals": {"spread_of_the_binding_energy_at_mid-gap": "0.22 eV, or 6% of HSE06's binding energy", "all_give_the_reaction_with_the_elements_one_sign": true}, "bare_at_mid-gap_in_HSE06": [{"charge": "0", "net_spin_moment_mu_B": 1, "atoms": [{"atom": "Si7", "bonds_angstrom": {"Si15": 2.346, "Si16": 2.351, "Si8": 2.411}, "bond_angles_degrees": [109.3, 109.7, 110.1], "iao_charge": -0.02, "iao_charge_in_the_clean_stack": 0.1}], "largest_move_of_a_host_atom_angstrom": {"within 5 Å": 0.09, "beyond": 0.06}, "hirshfeld_spins": {"Si7": 0.56}, "hyperfine_couplings_MHz": [{"atom": "Si7", "isotope": "Si-29", "isotropic": -278.1, "principal_values": [-415.8, -210.5, -208.0]}, {"atom": "Si23", "isotope": "Si-29", "isotropic": -43.3, "principal_values": [-47.4, -42.2, -40.4]}, {"atom": "Si24", "isotope": "Si-29", "isotropic": -38.6, "principal_values": [-42.5, -37.6, -35.8]}, {"atom": "Si8", "isotope": "Si-29", "isotropic": -15.1, "principal_values": [-25.7, -10.8, -8.6]}], "localised_orbitals": [{"eV": -0.5, "spin": "up", "filling": 1.0, "share_on_the_near_atoms": 0.47, "largest_shares": {"Si7": 0.24}}, {"eV": 0.91, "spin": "down", "filling": 0.0, "share_on_the_near_atoms": 0.67, "largest_shares": {"Si7": 0.34, "Si8": 0.06}}], "included_correction_for_periodic_images_eV": 0.0}], "passivated_in_HSE06": [{"charge": "+1", "net_spin_moment_mu_B": 0, "atoms": [{"atom": "S209", "bonds_angstrom": {"Si7": 2.145, "Si8": 2.215}, "bond_angles_degrees": [114.0], "iao_charge": -0.38}, {"atom": "Si7", "bonds_angstrom": {"O175": 1.923, "S209": 2.145, "Si15": 2.322, "Si16": 2.329}, "bond_angles_degrees": [105.7, 107.5, 107.8, 108.1, 111.2, 116.6], "iao_charge": 0.61, "iao_charge_in_the_clean_stack": 0.1}, {"atom": "Si8", "bonds_angstrom": {"O185": 1.62, "S209": 2.215, "Si14": 2.357, "Si11": 2.365}, "bond_angles_degrees": [95.1, 106.7, 111.6, 113.1, 114.5, 115.9], "iao_charge": 0.8, "iao_charge_in_the_clean_stack": 0.59}], "new_bonds_angstrom": {"Si7–O175": 1.92, "Si7–S209": 2.14, "Si8–S209": 2.21}, "broken_bonds_angstrom": {"Si7–Si8": 3.66}, "largest_move_of_a_host_atom_angstrom": {"within 5 Å": 0.99, "beyond": 0.99}, "included_correction_for_periodic_images_eV": 0.04}, {"charge": "0", "net_spin_moment_mu_B": 1, "atoms": [{"atom": "S209", "bonds_angstrom": {"Si7": 2.125, "Si8": 2.144}, "bond_angles_degrees": [107.2], "iao_charge": -0.35}, {"atom": "Si7", "bonds_angstrom": {"S209": 2.125, "Si15": 2.293, "Si16": 2.297}, "bond_angles_degrees": [114.0, 115.0, 117.7], "iao_charge": 0.18, "iao_charge_in_the_clean_stack": 0.1}, {"atom": "Si8", "bonds_angstrom": {"O185": 1.625, "S209": 2.144, "Si14": 2.342, "Si11": 2.345}, "bond_angles_degrees": [101.0, 110.8, 110.8, 111.1, 111.3, 111.5], "iao_charge": 0.78, "iao_charge_in_the_clean_stack": 0.59}], "new_bonds_angstrom": {"Si7–S209": 2.13, "Si8–S209": 2.14}, "broken_bonds_angstrom": {"Si7–Si8": 3.44}, "largest_move_of_a_host_atom_angstrom": {"within 5 Å": 1.2, "beyond": 1.38}, "hirshfeld_spins": {"Si7": 0.51}, "hyperfine_couplings_MHz": [{"atom": "Si7", "isotope": "Si-29", "isotropic": -305.9, "principal_values": [-451.6, -234.0, -231.9]}, {"atom": "Si23", "isotope": "Si-29", "isotropic": -58.1, "principal_values": [-63.9, -56.8, -53.7]}, {"atom": "O175", "isotope": "O-17", "isotropic": -45.9, "principal_values": [-54.9, -41.4, -41.3]}, {"atom": "S209", "isotope": "S-33", "isotropic": 28.3, "principal_values": [24.2, 27.3, 33.5]}], "localised_orbitals": [{"eV": -0.03, "spin": "up", "filling": 1.0, "share_on_the_near_atoms": 0.76, "largest_shares": {"Si7": 0.41}}], "included_correction_for_periodic_images_eV": 0.0, "near_atoms_angstrom": {"Si7": [-0.58, -0.58, 0.67], "S209": [0.58, 0.58, -0.67], "Si8": [1.84, 1.85, 0.51], "Si15": [-2.2, 0.6, 1.78], "Si16": [0.6, -2.15, 1.86], "O186": [-0.54, -2.24, -2.37], "O175": [-2.51, -2.37, -0.63], "O146": [2.07, -1.68, -2.65], "Si23": [-0.83, 1.94, 3.16], "O185": [2.62, 2.68, -0.65], "Si24": [1.98, -0.78, 3.17], "Si14": [0.58, 3.29, 1.86], "Si128": [-2.14, -2.28, -2.21], "Si11": [3.33, 0.59, 1.8], "O170": [-1.27, 2.46, -2.83], "O160": [4.06, -0.99, -0.96], "O155": [-1.01, 4.11, -0.8], "Si20": [-3.55, -0.83, 3.08], "Si21": [-0.76, -3.5, 3.21]}}, {"charge": "−1", "net_spin_moment_mu_B": 0, "atoms": [{"atom": "S209", "bonds_angstrom": {"Si7": 2.041, "Si128": 2.472}, "bond_angles_degrees": [110.2], "iao_charge": -0.52}, {"atom": "Si7", "bonds_angstrom": {"S209": 2.041, "Si15": 2.357, "Si16": 2.39, "Si8": 2.431}, "bond_angles_degrees": [98.8, 106.8, 107.4, 107.5, 109.4, 125.5], "iao_charge": 0.25, "iao_charge_in_the_clean_stack": 0.1}], "new_bonds_angstrom": {"Si7–S209": 2.04, "Si128–S209": 2.47}, "largest_move_of_a_host_atom_angstrom": {"within 5 Å": 0.4, "beyond": 0.17}, "localised_orbitals": [{"eV": -0.31, "spin": "both", "filling": 1.0, "share_on_the_near_atoms": 0.5, "largest_shares": {"S209": 0.25, "Si15": 0.06}}], "included_correction_for_periodic_images_eV": 0.11}], "higher_forms_with_the_passivant": {"charge +1": {"r²SCAN": [{"eV_higher": 0.93, "net_spin_moment_mu_B": 0, "new_bonds_angstrom": {"Si7–S209": 2.05, "Si15–S209": 2.22}, "broken_bonds_angstrom": {"Si7–Si15": 2.68}}]}, "charge 0": {"HSE06": [{"eV_higher": 0.76, "net_spin_moment_mu_B": 1, "new_bonds_angstrom": {"Si7–S209": 2.08, "Si15–S209": 2.15}, "broken_bonds_angstrom": {"Si7–Si15": 3.13}}]}}, "run_times": ["r²SCAN relaxation in our DFT code, 10 runs (207 to 208 atoms): 37 to 139 s each on 16 vCPUs (AMD EPYC).", "search of the defect's forms with the learned potential PET-MAD, 3 runs (207 to 208 atoms): 106 to 215 s each on 16 vCPUs (AMD EPYC).", "r²SCAN single point with a search for lower states in our DFT code, 6 runs (207 to 208 atoms): 78 to 236 s each on 16 vCPUs (AMD EPYC).", "r²SCAN rough single points on the proposed forms in our DFT code, 3 runs (207 to 208 atoms): 39 to 91 s each on 16 vCPUs (AMD EPYC, AMD EPYC 9755).", "HSE06 relaxation in our DFT code, 3 runs (207 to 208 atoms): 174 to 420 s each on 16 vCPUs (AMD EPYC).", "HSE06 single point with a search for lower states in our DFT code, 4 runs (208 atoms): 30 to 34 s each on one H100.", "HSE06 relaxation in our DFT code (207 atoms): 17 s on one H200.", "HSE06 single point with a search for lower states in our DFT code, 3 runs (207 atoms): 27 to 39 s each on one H200.", "HISS single point with a search for lower states in our DFT code, 4 runs (207 to 208 atoms): 49 to 67 s each on one H200.", "TASK single point with a search for lower states in our DFT code, 4 runs (207 to 208 atoms): 84 to 272 s each on 16 vCPUs (AMD EPYC).", "r²SCAN relaxation in our DFT code, 13 runs (208 atoms): 12 to 28 s each on one H100.", "relaxations with a learned potential, and not DFT, 6 runs (208 atoms): 5 to 9 s each on one shared H100.", "r²SCAN single point with a search for lower states in our DFT code, 3 runs (208 atoms): 11 to 14 s each on one H100.", "HSE06 relaxation in our DFT code, 4 runs (208 atoms): 15 to 57 s each on one H100.", "HISS single point with a search for lower states in our DFT code, 3 runs (208 atoms): 45 to 54 s each on one H100.", "TASK single point with a search for lower states in our DFT code, 3 runs (208 atoms): 11 to 15 s each on one H100."]}